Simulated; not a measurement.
{"material": "amorphous SiO₂/largely crystalline HfO₂ with an oxide layer of 75% Tm and 25% In", "family": "dipole layers between amorphous silica and largely crystalline hafnia", "design": {"dopant": "Tm", "codopant": "In", "share": 25}, "added_cations_1e14_per_cm2": {"In": 1.81, "Tm": 5.44}, "method": "Learned potentials made this structure. NEP89 quenched the two films, and PET-MAD relaxed them, and then, with every mass set to 25 u, melted the middle of the stack at 5000 K, held it at 3200 K for 4.5 ps, cooled it to 1400 K in 9 ps and then to 100 K, and relaxed it. r²SCAN in our DFT code at 500 eV (PAW, Γ point, dipole correction) then relaxed it for up to 12 steps, towards 0.12 eV/Å. Atoms tagged 0 stayed where the potentials put them, and those tagged 2 moved as one body. The undoped stacks' and crystalline oxides' values were calculated beforehand in our DFT code, with the same PAW files. A threshold shift is the vacuum step of a blank, which is the same stack with a layer of HfO₂, less this stack's. The learned potential is poor for open 4f shells, so it melted Lu in place of Tm, and only the DFT relaxation tells the two apart. There Tm is trivalent, with its 4f electrons held in the core, so their levels are left out of the gap.", "check_against_measurements": "This method missed its check: for six elements, differences between mean shifts were 0.32 V off, where 0.25 was allowed and predicting no change gives 0.44. That supports a large change's direction, and not its size. The other quantities are unchecked. No measured shift was compared for In. No measured shift was compared for Tm.", "limits": "There is no silicon channel, gate metal or fixed charge, and the layer was put at the interface by hand. The potentials have no explicit long-range electrostatics. PET-MAD's energies favour large dipoles more than r²SCAN's do, so it probably exaggerates differences between layers. The slab's free faces can set its gap. The melt's height is fixed by an assumed volume for each oxide, which the added thickness mostly repeats.", "note": "This is one small glass. Its step scatters from glass to glass by 0.6 to 1.2 V, depending on the layer, so only the mean of many is a prediction. A state's shares are as our DFT code divides it among the atoms, and another division would give other shares.", "caution": "Some of these results are doubtful; see the notes after them.", "zero_of_the_shifts": "The blank only adds HfO₂ to HfO₂, which should shift nothing, yet its vacuum step lies 0.26 ± 0.05 V from that of the stack with no layer, for an unknown cause. So the zero of these shifts is unsure by about that much, and those from the blank were mostly more negative than the measured ones. This layer's mean shift is negative from the blank and positive from the stack with no layer, so the calculation doesn't show which way it moves a threshold.", "threshold_shift_of_all_cells_V": {"mean": -0.171, "standard_error": 0.075, "cells": 128, "mean_from_the_stack_with_no_layer": 0.094}, "r2SCAN": {"vacuum_step_hafnia_less_silica_eV": -3.001, "slab_gap_eV": 3.222, "highest_filled_state_shares": {"O": 0.94, "Si": 0.04, "Hf": 0.0, "In": 0.0, "Tm": 0.01}, "lowest_empty_state_shares": {"O": 0.4, "Si": 0.0, "Hf": 0.6, "In": 0.0, "Tm": 0.0}, "threshold_shift_V": 1.144, "largest_force_left_eV_per_angstrom": 0.117, "dopants": {"In": {"effective_coordination_number": 4.67, "oxygen_bond_angstrom": 2.1, "share_of_its_oxygens_on_Si": 0.2, "share_of_its_oxygens_on_Hf": 0.7}, "Tm": {"effective_coordination_number": 5.61, "oxygen_bond_angstrom": 2.228, "share_of_its_oxygens_on_Si": 0.7, "share_of_its_oxygens_on_Hf": 0.3}}, "Si_O_Si_bridges": 37, "oxygens_on_one_Si": 22, "O_O_bonds": 0}, "structure_from_the_learned_potentials": {"cell_angstrom": [10.5, 10.5, 29.0], "elements": "O O Si O Si O O O O O Si Si O O O O O O O Si O O Si O O O O O Si O O O O Si O Si O Si O O Si O O O Si O O O Si O Si Si Si Si Si O O O O O O O O O Si Si Si Si O Si O Si Hf O O O Hf Hf O O O O O O Hf Hf O O O O O O O O O O O O O O O Hf Hf O O Hf Hf O O Hf Hf O O O Hf O O Hf Hf Hf O Hf O O O O O Hf O O Hf Hf O Hf O O O O Hf Hf O O Hf Hf O O In Tm Tm O O O O O O Tm O In Tm Tm O O Tm O", "tags": "00010011011110000011101100110101000001010110010010111111110011111000000011221221212122212111122122222211211112222122112211212112221121111212111211111111111111111111", "positions_angstrom": [[3.497, 2.172, 6.394], [4.709, 10.22, 8.721], [0.591, 2.062, 8.755], [7.502, 2.63, 9.156], [2.102, 1.363, 6.404], [1.678, 7.81, 5.296], [0.752, 1.797, 10.382], [2.909, 10.271, 11.009], [9.574, 1.588, 8.412], [8.344, 0.72, 10.722], [7.008, 3.989, 9.794], [9.122, 5.488, 11.628], [5.799, 3.564, 10.813], [1.025, 2.388, 5.738], [9.637, 4.157, 6.486], [4.038, 8.484, 5.948], [7.383, 0.137, 8.363], [5.687, 0.768, 6.554], [4.777, 8.535, 10.63], [3.093, 6.752, 15.074], [10.121, 6.144, 10.5], [10.448, 8.305, 9.029], [4.37, 10.093, 10.331], [8.012, 4.774, 10.72], [1.365, 6.654, 7.676], [8.922, 6.267, 8.107], [8.155, 7.86, 10.186], [2.321, 7.756, 9.985], [2.509, 8.99, 6.054], [7.385, 8.97, 12.631], [2.26, 10.498, 5.528], [9.449, 6.467, 15.667], [4.19, 7.248, 8.324], [8.236, 1.189, 9.231], [9.948, 6.637, 5.761], [6.011, 10.142, 7.695], [7.526, 5.428, 6.067], [3.958, 7.287, 9.958], [5.747, 3.474, 6.468], [1.557, 6.865, 15.942], [4.978, 2.168, 7.008], [8.486, 6.701, 12.471], [9.645, 4.379, 12.651], [4.911, 2.234, 8.651], [9.001, 5.64, 6.615], [0.513, 7.133, 13.518], [5.216, 6.1, 6.428], [1.629, 1.094, 7.952], [0.469, 3.767, 13.322], [0.963, 3.523, 8.115], [6.63, 4.758, 16.223], [9.38, 7.132, 9.396], [4.815, 2.371, 10.254], [0.168, 7.347, 15.029], [8.505, 8.183, 11.779], [4.08, 6.002, 10.865], [3.365, 5.163, 14.814], [10.36, 8.83, 15.606], [6.573, 4.87, 8.521], [2.074, 9.091, 7.606], [8.863, 0.264, 13.719], [5.187, 0.912, 10.904], [0.383, 2.139, 13.264], [3.448, 2.915, 10.88], [7.492, 9.921, 13.956], [6.244, 4.941, 6.914], [4.938, 7.596, 6.956], [1.471, 7.997, 8.602], [6.199, 8.6, 7.228], [1.042, 6.544, 6.077], [1.518, 5.007, 5.793], [0.704, 3.779, 6.513], [10.061, 9.25, 19.438], [9.703, 2.538, 18.391], [6.407, 6.653, 21.889], [9.907, 4.13, 21.699], [6.292, 4.062, 19.571], [8.157, 5.537, 22.181], [8.153, 9.416, 23.635], [8.171, 10.128, 19.853], [6.407, 4.128, 21.697], [8.155, 4.901, 19.968], [2.907, 6.652, 21.891], [0.559, 4.087, 14.927], [4.656, 5.538, 22.181], [1.155, 0.29, 22.167], [8.16, 6.978, 23.701], [4.533, 2.9, 19.751], [9.906, 1.409, 21.881], [4.701, 0.092, 20.053], [1.427, 8.172, 19.196], [6.721, 2.35, 18.673], [6.787, 7.719, 18.297], [4.654, 9.417, 23.639], [4.657, 6.977, 23.704], [3.106, 7.568, 13.712], [6.404, 9.38, 21.686], [4.655, 4.164, 23.65], [9.907, 6.655, 21.879], [4.654, 1.722, 23.696], [9.907, 9.383, 21.684], [6.407, 8.127, 23.272], [4.938, 6.68, 17.836], [2.776, 2.969, 17.907], [2.907, 9.378, 21.685], [8.166, 7.664, 16.594], [10.045, 4.114, 19.61], [1.09, 5.49, 20.001], [7.614, 9.087, 15.376], [1.156, 5.538, 22.18], [9.907, 8.125, 23.266], [1.157, 4.164, 23.652], [1.156, 1.721, 23.698], [2.944, 5.786, 18.139], [2.907, 8.126, 23.272], [2.906, 1.404, 21.88], [10.126, 0.034, 17.955], [4.73, 1.52, 18.249], [9.907, 2.871, 23.279], [6.406, 2.87, 23.278], [2.93, 0.324, 18.153], [1.208, 1.532, 18.375], [8.155, 4.163, 23.654], [0.098, 4.823, 17.751], [2.905, 4.128, 21.696], [1.238, 2.912, 19.881], [9.62, 7.678, 18.223], [4.655, 0.288, 22.165], [1.152, 6.976, 23.701], [6.406, 1.405, 21.883], [9.795, 3.397, 16.378], [2.936, 4.199, 19.518], [8.156, 1.721, 23.7], [2.944, 9.44, 19.598], [1.139, 0.09, 20.05], [4.75, 5.432, 19.995], [4.437, 8.165, 19.174], [1.155, 9.416, 23.638], [1.065, 6.556, 18.009], [8.156, 0.291, 22.166], [4.567, 2.037, 16.357], [6.626, 6.389, 16.143], [6.272, 9.288, 19.463], [2.906, 2.87, 23.275], [6.107, 4.023, 14.907], [8.056, 4.245, 16.714], [8.146, 1.048, 17.858], [2.789, 3.237, 15.67], [1.684, 8.46, 12.344], [1.31, 10.342, 13.238], [1.768, 4.188, 12.511], [9.962, 8.916, 11.758], [5.664, 4.705, 17.627], [6.211, 0.004, 17.901], [6.183, 0.331, 13.974], [0.025, 0.356, 15.034], [4.057, 7.351, 16.25], [5.551, 2.081, 14.54], [9.971, 0.569, 11.892], [3.756, 4.587, 12.397], [1.016, 1.925, 16.345], [3.656, 2.543, 13.712], [2.313, 1.59, 12.115], [8.842, 1.678, 15.989]]}, "structure_after_r2SCAN": {"cell_angstrom": [10.5, 10.5, 29.0], "elements": "O O Si O Si O O O O O Si Si O O O O O O O Si O O Si O O O O O Si O O O O Si O Si O Si O O Si O O O Si O O O Si O Si Si Si Si Si O O O O O O O O O Si Si Si Si O Si O Si Hf O O O Hf Hf O O O O O O Hf Hf O O O O O O O O O O O O O O O Hf Hf O O Hf Hf O O Hf Hf O O O Hf O O Hf Hf Hf O Hf O O O O O Hf O O Hf Hf O Hf O O O O Hf Hf O O Hf Hf O O In Tm Tm O O O O O O Tm O In Tm Tm O O Tm O", "tags": "00010011011110000011101100110101000001010110010010111111110011111000000011221221212122212111122122222211211112222122112211212112221121111212111211111111111111111111", "positions_angstrom": [[3.497, 2.172, 6.394], [4.709, 10.22, 8.721], [0.591, 2.062, 8.755], [7.531, 2.652, 9.215], [2.102, 1.363, 6.404], [1.678, 7.81, 5.296], [0.764, 1.825, 10.375], [2.909, 10.317, 10.935], [9.574, 1.588, 8.412], [8.319, 0.696, 10.717], [7.015, 4.021, 9.81], [9.124, 5.547, 11.625], [5.801, 3.566, 10.835], [1.025, 2.388, 5.738], [9.637, 4.157, 6.486], [4.038, 8.484, 5.948], [7.383, 0.137, 8.363], [5.687, 0.768, 6.554], [4.788, 8.569, 10.643], [3.319, 6.978, 14.775], [10.112, 6.146, 10.471], [10.448, 8.305, 9.029], [4.389, 10.117, 10.316], [7.959, 4.832, 10.783], [1.365, 6.654, 7.676], [8.922, 6.267, 8.107], [8.155, 7.877, 10.171], [2.346, 7.772, 9.975], [2.509, 8.99, 6.054], [7.411, 9.036, 12.59], [2.26, 10.498, 5.528], [9.699, 6.375, 15.483], [4.19, 7.248, 8.324], [8.236, 1.189, 9.231], [9.948, 6.637, 5.761], [6.011, 10.142, 7.695], [7.526, 5.428, 6.067], [3.992, 7.337, 9.929], [5.747, 3.474, 6.468], [1.797, 7.044, 15.674], [4.978, 2.168, 7.008], [8.534, 6.776, 12.481], [9.699, 4.442, 12.628], [4.911, 2.234, 8.651], [9.001, 5.64, 6.615], [0.713, 7.057, 13.27], [5.216, 6.1, 6.428], [1.629, 1.094, 7.952], [0.597, 3.86, 13.154], [0.963, 3.523, 8.115], [6.882, 4.914, 15.922], [9.373, 7.139, 9.378], [4.848, 2.362, 10.229], [0.344, 7.294, 14.765], [8.526, 8.242, 11.743], [4.188, 6.029, 10.762], [3.586, 5.392, 14.482], [10.326, 8.752, 15.307], [6.573, 4.87, 8.521], [2.074, 9.091, 7.606], [8.932, 0.347, 13.679], [5.211, 0.921, 10.917], [0.443, 2.237, 13.213], [3.459, 2.919, 10.751], [7.554, 10.016, 13.88], [6.244, 4.941, 6.914], [4.938, 7.596, 6.956], [1.471, 7.997, 8.602], [6.199, 8.6, 7.228], [1.042, 6.544, 6.077], [1.518, 5.007, 5.793], [0.704, 3.779, 6.513], [10.409, 9.462, 19.076], [10.001, 2.698, 18.141], [6.746, 6.891, 21.548], [10.246, 4.368, 21.359], [6.628, 4.306, 19.218], [8.496, 5.775, 21.841], [8.491, 9.654, 23.294], [8.517, 10.363, 19.487], [6.746, 4.366, 21.357], [8.488, 5.134, 19.651], [3.245, 6.89, 21.55], [0.864, 4.286, 14.711], [4.995, 5.776, 21.84], [1.494, 0.528, 21.826], [8.499, 7.216, 23.361], [4.862, 3.147, 19.446], [10.245, 1.647, 21.54], [5.02, 0.312, 19.74], [1.77, 8.407, 18.843], [7.038, 2.543, 18.446], [7.13, 7.9, 18.02], [4.993, 9.655, 23.298], [4.995, 7.215, 23.364], [3.252, 7.878, 13.483], [6.742, 9.619, 21.345], [4.994, 4.402, 23.31], [10.246, 6.893, 21.539], [4.993, 1.96, 23.355], [10.246, 9.622, 21.343], [6.746, 8.365, 22.931], [5.25, 6.896, 17.476], [3.073, 3.17, 17.629], [3.245, 9.616, 21.344], [8.5, 7.78, 16.333], [10.366, 4.302, 19.296], [1.412, 5.722, 19.686], [7.699, 9.227, 15.314], [1.494, 5.776, 21.839], [10.246, 8.363, 22.926], [1.496, 4.402, 23.311], [1.495, 1.959, 23.357], [3.262, 5.991, 17.817], [3.245, 8.365, 22.932], [3.244, 1.642, 21.539], [10.494, 0.171, 17.529], [5.045, 1.75, 17.956], [10.245, 3.109, 22.939], [6.745, 3.108, 22.937], [3.253, 0.551, 17.828], [1.531, 1.763, 18.071], [8.494, 4.401, 23.313], [0.437, 4.982, 17.467], [3.243, 4.366, 21.356], [1.564, 3.139, 19.595], [9.948, 7.831, 17.978], [4.993, 0.526, 21.825], [1.49, 7.214, 23.361], [6.745, 1.643, 21.543], [10.037, 3.642, 16.107], [3.269, 4.424, 19.198], [8.495, 1.96, 23.359], [3.28, 9.668, 19.252], [1.457, 0.317, 19.713], [5.083, 5.674, 19.675], [4.761, 8.41, 18.796], [1.494, 9.654, 23.297], [1.38, 6.748, 17.733], [8.495, 0.529, 21.826], [4.896, 2.333, 16.111], [6.898, 6.546, 15.863], [6.587, 9.49, 19.121], [3.245, 3.108, 22.935], [6.425, 4.2, 14.567], [8.25, 4.371, 16.553], [8.428, 1.25, 17.583], [3.016, 3.471, 15.426], [1.736, 8.589, 12.155], [1.33, 10.42, 13.158], [1.86, 4.178, 12.266], [9.979, 8.974, 11.727], [5.871, 4.88, 17.298], [6.494, 0.218, 17.594], [6.25, 0.431, 13.904], [0.157, 0.434, 14.957], [4.314, 7.563, 15.932], [5.776, 2.276, 14.25], [9.984, 0.643, 11.839], [3.888, 4.595, 12.207], [1.277, 2.139, 16.082], [3.82, 2.67, 13.549], [2.354, 1.658, 12.046], [9.099, 1.912, 15.749]]}, "notes_on_the_results": {"known_limit": "Where our DFT code holds a lanthanide's 4f shell in the core, it uses pslibrary's PAW files with an added f projector. That projector was set by agreement with VASP, so a repeat in VASP isn't wholly independent. "}, "run_times": ["melt and quench of 2 cells with the learned potential PET-MAD, 64 runs (164 atoms): 2,062 to 6,628 s each on 4 vCPUs (AMD EPYC, Intel Xeon).", "r²SCAN relaxation in our DFT code, 128 runs (164 atoms): 166 to 1,168 s each on 16 vCPUs (AMD EPYC, Intel Xeon).", "HSE06 single point in our DFT code, 4 runs (164 atoms): 522 to 1,091 s each on 16 vCPUs (AMD EPYC, Intel Xeon)."]}